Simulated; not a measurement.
{"formula": "MnPd15Au4", "space_group": "P4/mmm", "property": "electric field gradients and quadrupole couplings", "method": {"name": "r²SCAN", "program": "dft", "known_error": "In our tests on 74 crystals, none a known magnet or with a U, 83 quadrupole couplings lay typically 10% from the measured ones, but small ones can be far off, and in four salts with nearly degenerate d orbitals Fe's Mössbauer splittings were mostly 1.6 to 3 times too large."}, "notes": ["Spin–orbit coupling is left out, which can move the gradients at and beside Au. In our tests it moved some heavy elements' by next to nothing, and Bi's in Bi₂Se₃ by over half.", "The gradients are those of the magnetic state, whose order, uneven filling of the orbitals or slight distortion can give a site a gradient or an asymmetry that the structure's symmetry forbids.", "The remaining notes are on the crystal's structure and ground state.", "r²SCAN can give a metal moments that are too large, or that the real one lacks, and can choose the wrong order."], "caution": "Some of these results are doubtful; see the notes after them.", "values": {"sites": null}, "structure": {"cell": {"a": 3.944, "c": 19.822}, "sites": [["Mn", "1a", 0, 0, 0], ["Pd", "1c", 0.5, 0.5, 0], ["Pd", "2e", 0, 0.5, 0.5], ["Pd", "2h", 0.5, 0.5, 0.1969], ["Pd", "2h", 0.5, 0.5, 0.3997], ["Pd", "4i", 0, 0.5, 0.096], ["Pd", "4i", 0, 0.5, 0.2985], ["Au", "2g", 0, 0, 0.1978], ["Au", "2g", 0, 0, 0.399]], "relaxed_in": "r²SCAN", "starting_structure": "a calculated one from the Alexandria database"}, "ground_state": {"method": "r²SCAN", "program": "dft", "energy_above_hull_meV_per_atom": 0, "magnetic_order": "ferromagnetic"}, "notes_on_the_results": {"notes": ["The gradients are for atoms at rest. Vzz is the tensor's principal value of largest size, in 10²¹ V/m², and η its asymmetry. C_Q is the size of eQVzz/h, for ¹⁹⁷Au, which has spin 3/2 and Q = +547 mb (Stone, IAEA, INDC(NDS)-0833, 2021). A site's number counts its element's sites in the structure's order. None is given as a value, since a gradient at Au didn't settle.", "The gradient at Au1 didn't settle, since its Vzz of about +0.51 changes by 0.24 on a coarser mesh of k-points.", "The gradient at Au2 didn't settle, since its Vzz of about −0.07 changes by 0.29 on a coarser mesh of k-points.", "Vzz at other sites: Mn −0.40, Pd1 −1.59, Pd2 +2.84, Pd3 +2.65, Pd4 +2.74, Pd5 +0.59 (with η = 0.98, so of unsure sign), Pd6 +2.54.", "At another element's site that isn't called unsure, a coarser mesh of k-points may change the gradient by up to a quarter, or by 0.04 × 10²¹ V/m² where it is small."]}, "run_times": {"this_property": ["r²SCAN single point with electric field gradients, 2 runs (20 atoms, spin-polarised, 800 eV cutoff): 3.2 min (324 k-points) and 11 min (676 k-points) on 16 vCPUs (Intel Xeon)."]}}